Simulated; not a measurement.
{"formula": "Cu2InF6", "space_group": "P-1", "property": "relaxed structure and formation energy", "method": {"name": "r²SCAN+U (U = 3 eV on Cu)", "program": "dft", "known_error": "On oxides, oxysalts and halides of mono- and divalent Cu in our tests, each left out of the fit of its elements' energies, it missed measured formation enthalpies by 0.02 eV per atom on average. Its competing phases and elements may have used any of our builds. Put on one zero, their energies agreed within 0.13 meV per atom in nine of ten, but about one magnetic run in fifty ended in another state."}, "notes": ["DFT took every step of the relaxation. No distortion of lower symmetry was looked for, except any that an order of spins or orbitals brings, so the crystal may be unstable against one.", "The hull is built from a list of measured and predicted phases of these elements, in the same method. Most of those were relaxed by a learned potential and then loosely by DFT, which in a few left the potential's cell as it was.", "The energies of the metals with a U, and of O₂, F₂ and Cl₂, each have a shift that is fitted to measured formation enthalpies.", "A label such as Cu1 counts that element's sites, in the structure's order.", "The formation energy is relative to Cu's fitted energy, tetragonal In and F₂'s fitted energy.", "Our list of phases has no other structure of this formula, so none was compared.", "In our tests on five chlorides and bromides, the gap in r²SCAN with a U was up to 1.5 eV too narrow. We have tested no fluoride, whose gap may be several eV too narrow.", "r²SCAN+U can choose the wrong magnetic order, or give one to a crystal that really has none.", "With a U, an order of the d orbitals can distort a crystal far more than it really does."], "caution": "Some of these results are doubtful; see the notes after them.", "structure": {"cell": {"a": 5.713, "b": 5.819, "c": 7.983, "alpha": 109.36, "beta": 93.84, "gamma": 108.88}, "sites": [["Cu", "2i", 0.2433, 0.6204, 0.1845], ["Cu", "2i", 0.3911, 0.7028, 0.6744], ["In", "1a", 0, 0, 0], ["In", "1b", 0, 0, 0.5], ["F", "2i", 0.0109, 0.1152, 0.7784], ["F", "2i", 0.0999, 0.6815, 0.8714], ["F", "2i", 0.1824, 0.7365, 0.4809], ["F", "2i", 0.3211, 0.3284, 0.5448], ["F", "2i", 0.356, 0.2898, 0.1378], ["F", "2i", 0.4867, 0.0655, 0.7881]], "relaxed_in": "r²SCAN+U (U = 3 eV on Cu)", "before_relaxation": {"source": "a calculated one from the Alexandria database", "space_group": "C2/m", "cell": {"a": 10.994, "b": 3.92, "c": 6.961, "beta": 126.22}, "sites": [["Cu", "4i", 0.186, 0, 0.6408], ["In", "2a", 0, 0, 0], ["F", "4i", 0.0002, 0, 0.3037], ["F", "4i", 0.254, 0, 0.3257], ["F", "4i", 0.3782, 0, 0.9672]]}}, "values": {"formation_energy_eV_per_atom": -2.104, "energy_above_hull_meV_per_atom": 89, "band_gap_eV": 0.3, "gap_is_direct": false, "least_direct_gap_eV": 0.33, "density_g_per_cm3": 5.09, "volume_Å3_per_atom": 12.91, "magnetic_order": "ferromagnetic", "kind_of_order_is_decided_in_this_method": false, "net_moment_μB_per_formula_unit": 1.0, "dimensions_of_bonding": 3, "is_polar": false, "nearest_neighbours_Å": {"Cu–F": 1.87, "In–F": 2.08}, "neighbours": {"Cu1": "6 F (5 at 1.91 to 2.40 and 1 at 2.75 Å) [1 more F at 3.05 Å]", "Cu2": "6 F (4 at 1.87 to 1.99 and 2 at 2.37 to 2.48 Å) [CuF₆ octahedron, uneven bonds, angles 73 to 101°]", "In1 and In2": "6 F at 2.08 to 2.11 Å [InF₆ octahedron, angles 79 to 101°]", "F1": "2 In at 2.09 Å (146° apart) and 1 Cu at 2.40 Å", "F2": "3 Cu (1 at 2.06, 1 at 2.37 and 1 at 2.75 Å) and 1 In at 2.08 Å", "F3 and F4": "2 Cu (1 at 1.97 to 1.99 and 1 at 2.32 to 2.48 Å) and 1 In at 2.08 to 2.09 Å", "F5": "2 Cu at 1.99 and 2.15 Å and 1 In at 2.11 Å", "F6": "2 Cu at 1.87 and 1.91 Å (140° apart)"}, "shortest_distances_of_other_pairs_Å": {"Cu–In": 3.18, "Cu–Cu": 3.47, "In–In": 3.99}, "lowest_mixture_of_other_formulas": [{"formula": "CuF2", "space_group": "P2_1/c", "share_of_atoms": 0.5, "formation_energy_eV_per_atom": -1.878, "structure_is_from": "the Materials Project"}, {"formula": "InF3", "space_group": "R-3c", "share_of_atoms": 0.444, "formation_energy_eV_per_atom": -2.82, "structure_is_from": "the Materials Project"}, {"formula": "Cu", "share_of_atoms": 0.056}], "energy_above_that_mixture_meV_per_atom": 89}, "notes_on_the_results": {"notes": ["The crystal's relaxation began in space group C2/m with 9 atoms in the primitive cell, and didn't keep that symmetry.", "Through its 6 F, Cu1 shares edges with 1 Cu and 3 In, and corners with 5 Cu (Cu–F–Cu 117 to 140°). Through its 6 F, Cu2 shares an edge with 1 Cu, and corners with 5 Cu (Cu–F–Cu 117 to 140°) and 5 In. Through its 6 F, In1 shares edges with 4 Cu, and corners with 4 Cu and 2 In (In–F–In 146°). Through its 6 F, In2 shares edges with 2 Cu, and corners with 6 Cu and 2 In (In–F–In 146°).", "Started from a learned potential's guess instead, DFT relaxes the crystal into another form, which isn't clearly lower.", "The lowest calculated mixture of competing phases rests on the fitted energy of Cu, with which that metal's compounds are usually off by 0.1 eV for each of its atoms, and seldom by over 0.3. Alloys and other metal-rich compounds of Cu are left out in r²SCAN+U, and one of them might lower the mixture.", "The magnetic order is undecided, since the lowest states are too close to rank with confidence.", "The gap depends on the order: in r²SCAN+U and on the same k-points, another state, with opposed spins and no net moment, has a gap that is 0.06 eV wider.", "Occupations of the d shells' natural orbitals, out of 1 for each spin, with U = 3 eV on Cu: Cu1, majority 1.00 × 4, 0.97 and minority 1.00 × 3, 0.99, 0.83; Cu2, majority 1.00 × 3, 0.99 × 2 and minority 1.00 × 3, 0.99, 0.34.", "The electrons with a U may settle in several states, and this is the lowest that a search found in this cell. The orbitals with a U have less symmetry than the starting structure, and the atoms were free to follow.", "The band gap is indirect, from the zone-boundary point k = (0, 0.5, −0.5) to the zone-boundary point k = (0, 0.5, 0). Both edges of the gap belong to the minority spin. The least direct gap within one spin lies at the zone-boundary point k = (0, 0.5, 0). Here k is in the reciprocal axes of the conventional cell."]}, "run_times": {"relaxation_and_ground_state": ["The learned potential PET-MAD, first guess at the structure, which DFT may not use (9 atoms): 18 s on 4 vCPUs (AMD EPYC).", "r²SCAN+U single point, 26 runs (9 atoms): from 8 s (45 k-points, spin-polarised, light settings) to 48 s (180 k-points, spin-polarised, light settings) on 4 vCPUs (Intel Xeon), summing to 11 min.", "r²SCAN+U single point, 45 runs (spin-polarised): from 4 s (18 atoms, 96 k-points, light settings) to 3.4 min (36 atoms, 288 k-points) on 16 vCPUs, summing to 16 min.", "r²SCAN+U search for the lowest filling of the orbitals, 3 runs (9 atoms, 30 k-points, spin-polarised, light settings): 12 to 17 s each on 4 vCPUs (Intel Xeon), summing to 45 s.", "r²SCAN+U search for the lowest filling of the orbitals (36 atoms, 9 k-points, spin-polarised, light settings): 18 s on 16 vCPUs (AMD EPYC).", "r²SCAN+U relaxation, 14 runs (spin-polarised): from 11 s (9 atoms, 135 k-points, 6 steps) to 6.6 min (36 atoms, 96 k-points, 42 steps) on 16 vCPUs, summing to 19 min.", "r²SCAN+U single point with band energies, 2 runs (18 atoms, 196 k-points, spin-polarised): 21 s (bands at 45 k-points) and 38 s (bands at 307 k-points) on 16 vCPUs (AMD EPYC).", "Together these used 11 vCPU-hours."]}}